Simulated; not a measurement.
{"formula": "Ca3Fe2W2O12", "space_group": "Pm", "property": "dielectric response", "method": {"name": "r²SCAN+U (U = 2.5 eV on Fe and 3 eV on W) finite displacements for the vibrations and the Born charges, by forces and Berry phases, and HSE06 perturbation theory for the electronic permittivity, at 0 K, in its magnetic order", "program": "dft", "known_error": "In our tests of this method on magnetic insulators in which HSE06 gave a value, most of them with a U, the electronic permittivity was typically 5% from the measured one (12 crystals, whose mean errors reached 10%), and the static one typically 7% (15, many measured at room temperature, whose mean errors reached 21%)."}, "notes": ["Perturbation theory here doesn't take r²SCAN with spin, so the electronic permittivity is HSE06's, on the same structure.", "The indices and the reflectance, at normal incidence, hold well below the gap and above the vibrations, and the polarisability is by Clausius and Mossotti's relation. A single permittivity is a mean over directions, and the single index and the reflectance follow from the mean electronic permittivity. The principal indices are listed lowest first, and the birefringence is their spread.", "Tensors have x along a and y in the plane of a and b, and a Born tensor is that of the atom at its site's listed position, with a row for each direction of the field. An element's sites are numbered in the structure's order.", "The listed frequencies are harmonic, at Γ and transverse, with each degenerate set given once, and a negative one is imaginary. Stability away from Γ wasn't calculated.", "The values leave out spin–orbit coupling.", "The remaining notes are on the crystal's structure and ground state.", "In our tests on oxides, the gap in r²SCAN with a U missed measured ones by 0.5 eV on average, and was about as often too wide as too narrow.", "r²SCAN+U can choose the wrong magnetic order, or give one to a crystal that really has none."], "caution": "Some of these results are doubtful; see the notes after them.", "values": {"static_permittivity": null, "electronic_permittivity": 4.91, "ionic_permittivity": null, "refractive_index": 2.22, "principal_refractive_indices": [2.212, 2.215, 2.22], "birefringence": 0.008, "reflectance_below_the_gap": 0.143, "electronic_polarisability_Å3_per_formula_unit": 30.7, "static_permittivity_tensor": null, "electronic_permittivity_tensor": [[4.9, 0, 0], [0, 4.93, 0], [0, 0, 4.89]], "born_charges_e": [{"site": "Ca1", "mean": 2.49, "tensor": [[2.48, 0, 0.19], [0, 2.39, 0], [-0.06, 0, 2.61]]}, {"site": "Ca2", "mean": 2.4, "tensor": [[2.53, 0, -0.01], [0, 2.4, 0], [-0.06, 0, 2.27]]}, {"site": "Ca3", "mean": 2.45, "tensor": [[2.58, 0, 0.07], [0, 2.53, 0], [0.01, 0, 2.24]]}, {"site": "Fe1", "mean": 4.98, "tensor": [[5.2, 0, -0.74], [0, 4.8, 0], [0.6, 0, 4.95]]}, {"site": "Fe2", "mean": 5.01, "tensor": [[4.82, 0, -0.78], [0, 5.26, 0], [0.61, 0, 4.96]]}, {"site": "W1", "mean": 8.41, "tensor": [[9.09, 0, 0.69], [0, 7.87, 0], [-0.65, 0, 8.26]]}, {"site": "W2", "mean": 8.24, "tensor": [[7.61, 0, 0.82], [0, 8.94, 0], [-0.61, 0, 8.17]]}, {"site": "O1", "mean": -2.83, "tensor": [[-2.06, 0, 0.54], [0, -1.19, 0], [0.63, 0, -5.24]]}, {"site": "O2", "mean": -2.85, "tensor": [[-2.15, 0, 0.29], [0, -1.76, 0], [0.34, 0, -4.65]]}, {"site": "O3", "mean": -2.72, "tensor": [[-1.23, 0, 0.24], [0, -1.66, 0], [0.35, 0, -5.27]]}, {"site": "O4", "mean": -2.85, "tensor": [[-2.1, 0, 0.36], [0, -1.87, 0], [0.31, 0, -4.58]]}, {"site": "O5", "mean": -2.85, "tensor": [[-3.28, 1.54, -0.39], [1.58, -3.47, 0.28], [-0.28, 0.15, -1.78]]}, {"site": "O6", "mean": -2.85, "tensor": [[-3.46, 1.57, -0.3], [1.6, -3.34, 0.42], [-0.18, 0.25, -1.76]]}, {"site": "O7", "mean": -2.85, "tensor": [[-3.56, -1.67, -0.19], [-1.92, -3.33, 0.06], [-0.32, 0.02, -1.66]]}, {"site": "O8", "mean": -2.82, "tensor": [[-3.08, -1.72, 0.05], [-1.77, -3.72, -0.21], [0.04, -0.25, -1.65]]}], "infrared_active_frequencies_cm-1": [-107, 15, 68, 83, 93, 117, 124, 140, 159, 174, 189, 191, 197, 199, 201, 202, 216, 219, 227, 235, 238, 248, 252, 262, 269, 272, 309, 311, 313, 325, 329, 335, 359, 366, 390, 409, 420, 442, 455, 462, 479, 493, 520, 560, 572, 588, 607, 619, 628, 631, 672, 807, 869, 893], "permittivity_that_each_adds": null, "other_optical_frequencies_cm-1": [], "highest_polar_longitudinal_frequency_cm-1": 897}, "structure": {"cell": {"a": 5.443, "b": 5.454, "c": 7.653, "beta": 90.16}, "sites": [["Ca", "1a", 0, 0, 0], ["Ca", "1a", 0.0213, 0, 0.4993], ["Ca", "1b", 0.5023, 0.5, 0.5037], ["Fe", "1a", 0.512, 0, 0.2527], ["Fe", "1b", 0.0151, 0.5, 0.7502], ["W", "1a", 0.5166, 0, 0.7613], ["W", "1b", 0.0151, 0.5, 0.2412], ["O", "1a", 0.4263, 0, 0.9959], ["O", "1a", 0.5966, 0, 0.5086], ["O", "1b", 0.0936, 0.5, 0.0087], ["O", "1b", 0.9277, 0.5, 0.4971], ["O", "2c", 0.2618, 0.2554, 0.3051], ["O", "2c", 0.2706, 0.242, 0.7018], ["O", "2c", 0.7675, 0.2366, 0.7911], ["O", "2c", 0.7886, 0.2424, 0.2167]], "relaxed_in": "r²SCAN+U (U = 2.5 eV on Fe and 3 eV on W)", "starting_structure": "a calculated one from the Alexandria database"}, "ground_state": {"method": "r²SCAN+U", "program": "dft", "energy_above_hull_meV_per_atom": 70, "magnetic_order": "antiferromagnetic"}, "notes_on_the_results": {"notes": ["The static permittivity is too unsure to count as a result. A vibration at Γ is imaginary, at 107i cm⁻¹, so in r²SCAN+U the crystal would distort, unless zero-point motion or heat holds it. The ions' response holds only at a minimum. Moving the atoms along the vibration at 107i cm⁻¹ would lower the space group to P1. From the electrons and the real vibrations alone, the static permittivity would be 975 along b, and from 34.8 to 38.5 in the plane of a and c, with a mean of 350. That leaves out a polar vibration that came out imaginary or at zero, so a real crystal's value may be far higher for a field along that vibration's dipole.", "The lowest optical vibration's kinetic energy is 67% O and 32% Ca, and the highest one's 100% O.", "By site, the lowest vibration's kinetic energy is 23% O8, 16% O7, 12% Ca3, 12% O6, 11% O5 and 11% Ca1.", "For comparison, the crystal was relaxed again and calculated wholly in PBEsol, with a U of 3.5 eV on Fe and 6.2 eV on W. Its volume there is 0.7% smaller. Its gap on the k-mesh is then 1.98 eV. That gives a mean electronic permittivity of 6.04 and no firm static one, with the lowest vibration at 108i cm⁻¹. That relaxation, and any run in PBEsol with phonons or Berry phases, count in this record's times, but not in its values.", "The remaining notes are on the crystal's structure and ground state.", "Learned potentials relaxed some other structures of this formula and put them higher, and DFT didn't calculate them, so one may still be lower."]}, "run_times": {"this_property": ["r²SCAN+U finite-difference Γ-point phonons with their ground state (38 atoms, 32 k-points, spin-polarised): 29 min on 16 vCPUs (AMD EPYC).", "r²SCAN+U single point with Berry-phase polarisation, 69 runs (38 atoms, 54 k-points, spin-polarised): 25 to 96 s each on 16 vCPUs, summing to 48 min.", "HSE06 single point (38 atoms, 12 k-points, spin-polarised): 54 s on 16 vCPUs (AMD EPYC).", "HSE06 DFPT permittivity and Born charges with their ground state (38 atoms, 12 k-points, further k-points of its own for the field's response, spin-polarised): 18 min on 32 vCPUs (Intel Xeon).", "PBEsol+U single point (38 atoms, 24 k-points, spin-polarised): 61 s on 4 vCPUs (Intel Xeon).", "PBEsol+U single point (38 atoms, 96 k-points, spin-polarised): 33 s on 16 vCPUs (AMD EPYC).", "PBEsol+U relaxation (38 atoms, 24 k-points, spin-polarised, 6 steps): 28 s on 16 vCPUs (AMD EPYC).", "PBEsol+U single point with band energies, 3 runs (38 atoms, 96 k-points, spin-polarised): from 78 s (bands at 35 k-points) to 2.2 min (bands at 57 k-points) on 16 vCPUs, summing to 5.3 min.", "PBEsol+U DFPT Γ-point phonons, permittivity and Born charges with their ground state (38 atoms, 32 k-points, further k-points of its own for the field's response, spin-polarised): 12 min on 16 vCPUs (Intel Xeon).", "Together these used 35 vCPU-hours."]}}